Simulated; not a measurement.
{"material": "amorphous Nb₀.₈Ti₀.₂O₂.₄ on 4H-SiC", "family": "amorphous insulators on GaN and silicon carbide", "design": {"channel": "4H-SiC", "host": "Nb", "guest": "Ti", "share": 0.2, "nitrogen": 0}, "what": "band alignment of amorphous Nb₀.₈Ti₀.₂O₂.₄ on 4H-SiC(0001)", "method": "The line-up is the mean of 10 stacks in r²SCAN, and the insulator's edges are the median of 6 vibrating cells in dielectric-dependent PBE0. All were quenched with the learned potential PET-MAD. The channel's edges are HSE06's, with spin–orbit coupling. The code is our DFT code, but for the channel's lattice and spin–orbit shift and the permittivity, which are VASP's. The interfaces are abrupt, with no interlayer. A stack has a gap if r²SCAN gives it over 0.3 eV at its one k-point. The others are averaged in, and the barriers are unsound if they are the majority. The optical permittivity is from r²SCAN in VASP.", "check_against_measurements": {"summary": "Barriers for holes were compared with 18 photoemission values from three groups, mostly of simple oxides on GaN. A change of insulator within one group's values was 0.63 eV off, against 1.03 eV for predicting no change, but among the metal oxides alone it was hardly better than predicting no change. Barriers for electrons failed the same check (1.6 eV off, no better than no change), and oxynitrides, the interface's own dipole and the other properties are unchecked.", "properties": {"barrier for holes": {"bar": "missed, with an error in a change of 0.63 eV, where 0.5 was allowed and predicting no change gives 1.03", "least_change_taken_as_resolved": "0.65 eV"}}, "failed": {"barrier for electrons": "an error in a change of 1.63 eV, against a bar of 0.50 and 1.60 for predicting no change"}}, "known_limit": "Against 12 measured cases on GaN and SiC, ten of this method's conduction edges were within about 0.8 eV, as often high as low. MgO's was about 3 eV too low, and that of an oxide of Al and Ti 1.5 eV too high. So a change in the barrier for electrons between insulators was no better than predicting none.", "caveats": ["By our own rule, a cell is partly crystallised if its cations' strongest Bragg peak is over half a perfect crystal's. Glassy ones have 0.15 to 0.4 of it, and some lie between.", "The hybrid's gaps of these glasses can miss those of real films by about 2 eV either way. Silica's is 9.9 eV against a measured 8.9 (Afanas'ev and Stesmans, 2000), and MgO's barriers on GaN are 2.3 eV for holes and 0.1 for electrons, against a measured 1.2 and 2.8 (Supardan and colleagues, 2019)."], "percent_of_stacks_with_a_gap": 100.0, "channel_gap_ev": 3.137, "values": {"electron_barrier_ev": -0.046, "hole_barrier_ev": 2.204, "insulator_gap_ev": 5.294}, "standard_errors_of_sampling": {"electron_barrier_ev": 0.083, "hole_barrier_ev": 0.086, "insulator_gap_ev": 0.131}, "partly_crystallised_but_counted_with_the_rest": {"stacks": "1 of 10", "cells_of_the_glass": "0 of 6"}, "definitions": "The barrier for holes is the channel's valence edge less the insulator's, and that for electrons is the insulator's conduction edge less the channel's. By our own rule, the glass's valence edge passes over one filled level for every 20 anions, which in oxides usually puts it 0.2 to 0.7 eV under the highest, and with nitrogen can put it further. Its conduction edge passes over up to as many empty levels that are spread over fewer than ten atoms.", "run_times": ["r²SCAN and HSE06 on the channel's crystal in our DFT code (8 atoms): 8 s on 16 vCPUs (Intel Xeon).", "melt, quench and vibrations of the glass with PET-MAD, 6 runs (102 atoms): 1,759 to 2,333 s each on 4 vCPUs (AMD EPYC).", "r²SCAN relaxation of the glass in our DFT code, 6 runs (102 atoms): 398 to 823 s each on 16 vCPUs (AMD EPYC).", "levels of the glass in our DFT code, once with HSE06 and twice with dielectric-dependent PBE0, 6 runs (102 atoms): 441 to 710 s each on 16 vCPUs (AMD EPYC).", "melt and quench of the insulator on the channel with PET-MAD, 10 runs (265 atoms): 672 to 1,537 s each on 16 vCPUs (AMD EPYC, Intel Xeon).", "r²SCAN relaxation of the stack in our DFT code, 10 runs (361 atoms): 306 to 765 s each on 16 vCPUs (Intel Xeon)."]}